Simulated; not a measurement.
{"formula": "Sr2PtAl7", "space_group": "P-4m2", "property": "electric field gradients and quadrupole couplings", "method": {"name": "r²SCAN", "program": "dft", "known_error": "These runs use's own PAW data, which differ from the ground state's."}, "notes": ["The gradients are for atoms at rest. Vzz is the tensor's principal value of largest size. A coupling is the size of eQVzz/h, for the isotope's tabulated quadrupole moment Q (Stone, IAEA, INDC(NDS)-0833, 2021). A site's number counts its element's sites in the structure's order.", "Spin–orbit coupling is left out, which can move the gradients at and beside Pt. In our tests it moved some heavy elements' by next to nothing, and Bi's in Bi₂Se₃ by over half.", "We haven't compared a gradient at Pt with measurement, so the known error doesn't cover it."], "caution": "Some of these results are doubtful; see the notes after them.", "values": {"sites": {"Sr": {"Vzz_1e21_V_per_m2": -1.2, "asymmetry": 0.53, "isotope": "87Sr", "quadrupole_coupling_size_MHz": 8.82, "highest_NQR_line_MHz": 1.44}, "Pt": {"Vzz_1e21_V_per_m2": -10.4, "asymmetry": 0.0, "Vzz_axis": "along c"}, "Al1": {"Vzz_1e21_V_per_m2": -1.9, "asymmetry": 0.0, "isotope": "27Al", "quadrupole_coupling_size_MHz": 6.73, "highest_NQR_line_MHz": 2.02}, "Al2": {"Vzz_1e21_V_per_m2": -1.71, "asymmetry": 0.0, "isotope": "27Al", "quadrupole_coupling_size_MHz": 6.05, "highest_NQR_line_MHz": 1.82}, "Al3": {"Vzz_1e21_V_per_m2": -1.71, "asymmetry": 0.0, "isotope": "27Al", "quadrupole_coupling_size_MHz": 6.06, "highest_NQR_line_MHz": 1.82}, "Al4": {"Vzz_1e21_V_per_m2": -1.14, "asymmetry": 0.08, "isotope": "27Al", "quadrupole_coupling_size_MHz": 4.04, "highest_NQR_line_MHz": 1.21}, "Al5": {"Vzz_1e21_V_per_m2": -0.51, "asymmetry": 0.21, "isotope": "27Al", "quadrupole_coupling_size_MHz": 1.8, "highest_NQR_line_MHz": 0.534}}}, "structure": {"cell": {"a": 4.317, "c": 11.376}, "sites": [["Sr", "2g", 0, 0.5, 0.2441], ["Pt", "1a", 0, 0, 0], ["Al", "1b", 0.5, 0.5, 0], ["Al", "1c", 0.5, 0.5, 0.5], ["Al", "1d", 0, 0, 0.5], ["Al", "2g", 0, 0.5, 0.64], ["Al", "2g", 0, 0.5, 0.8755]], "relaxed_in": "r²SCAN", "starting_structure": "a calculated one from the Alexandria database"}, "ground_state": {"method": "r²SCAN", "program": "dft", "energy_above_hull_meV_per_atom": 87, "magnetic_order": "none"}, "notes_on_the_results": {"notes": ["At Pt, a coarser mesh of k-points changes the gradient by 7%.", "By Löwdin's projections in the DFT code, Pt's d orbitals hold 9.04 electrons, and dxy + dx²−y² − (dxz + dyz)/2 − dz² is 0.00, with z along the axis of Vzz. These counts move charge from anions to cations, so they compare only between sites with like neighbours, and to about 0.03 electron. A positive imbalance makes Vzz more positive, but uneven p orbitals, which aren't counted, often outweigh it.", "The gradient at Pt is what is left of large parts that cancel.", "At Sr, Al1, Al2, Al3, Al4 and Al5, a coarser mesh of k-points may change the gradient by up to a quarter, or by 0.04 × 10²¹ V/m² where it is small."]}, "run_times": {"this_property": ["r²SCAN single point with electric field gradients (10 atoms, 1,960 k-points): 85 s on 4 vCPUs (Intel Xeon).", "r²SCAN single point with electric field gradients on a coarser k-mesh as a check (10 atoms, 864 k-points): 31 s on 4 vCPUs (Intel Xeon).", "r²SCAN single point (10 atoms, 384 k-points): 23 s on 4 vCPUs (Intel Xeon).", "Together these used 9.3 vCPU-minutes."]}}